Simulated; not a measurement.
{"series": "Permittivity and gap: perovskite BaTiO₃ with 4 Na for Ba in 8 formula units, made neutral, with its cations in a quasi-random order, stress-free", "what_changes": "what makes it neutral", "about": "These values are gathered from the members' own records, and the series may have further members that aren't given here. A pair of members is compared in the methods that have both. The methods disagree on it if two put it in opposite orders, each by more than any stated margin, and it's otherwise too close to tell if one is within that margin. Signs are counted likewise. A percentage is null where the mean size is within the margin. Agreement between methods doesn't show that they're right.", "quantities": [{"quantity": "1000 over the mean static permittivity", "methods_and_checks": ["DFT in VASP at 0 K, in small ordered cells, from structures that the learned potential PET-MAD proposed. Each functional has its own relaxations. A ferroelectric cell's permittivity is that of one frozen domain. So a dopant or strain that makes it more polar can lower it here, and yet raise it at room temperature, by bringing the Curie point nearer. No such permittivity has a check against measurements. Of the checks against measurements that bear on such cells, r²SCAN+rVV10 passed 2 and missed 3, as the members' records say. It missed the check of changes with doping and alloying. A doped cell is one arrangement in one shape of cell, either of which can decide the sign of a change."], "members": [{"member": "4 Nb for Ti", "note": "As the cell repeats, its added Na and Nb atoms form an endless network of sites under 4 Å apart. By formal charges, its ions' shifts give a polarisation in µC/cm² of 24.6 in r²SCAN+rVV10, 23.3 in PBEsol and 21.9 in the LDA. Its own record lists a doubt.", "r²SCAN+rVV10": 12.0, "PBEsol": 11.4, "LDA": 11.4}, {"member": "4 Ta for Ti", "note": "As the cell repeats, its added Na and Ta atoms form an endless network of sites under 4 Å apart. By formal charges, its ions' shifts give a polarisation in µC/cm² of 12.1 in r²SCAN+rVV10, 12.8 in PBEsol and 14 in the LDA. Its own record lists a doubt.", "r²SCAN+rVV10": 7.8, "PBEsol": 8.7, "LDA": 9.5}], "agreement": {"margin": 0.4, "all methods": {"on_each_member's_sign": {"agree": 2, "disagree": 0}, "on_each_pair's_order": {"agree": 1, "disagree": 0}}, "PBEsol against r²SCAN+rVV10": {"on_each_member's_sign": {"agree": 2, "disagree": 0}, "on_each_pair's_order": {"agree": 1, "disagree": 0}, "mean_difference": 0.15, "mean_absolute_difference_as_percent_of_the_mean_size": 7.6, "mean_absolute_difference_in_changes_between_members_as_percent_of_their_mean_size": 35.7}, "LDA against r²SCAN+rVV10": {"on_each_member's_sign": {"agree": 2, "disagree": 0}, "on_each_pair's_order": {"agree": 1, "disagree": 0}, "mean_difference": 0.55, "mean_absolute_difference_as_percent_of_the_mean_size": 11.6, "mean_absolute_difference_in_changes_between_members_as_percent_of_their_mean_size": 54.8}}}, {"quantity": "the permittivity between fields of ±1 MV/cm along the most polarisable axis", "methods_and_checks": ["DFT in VASP at 0 K, in small ordered cells, from structures that the learned potential PET-MAD proposed. Each functional has its own relaxations. Of the checks against measurements that bear on such cells, r²SCAN+rVV10 passed none and missed 1, as the members' records say. A doped cell is one arrangement in one shape of cell, either of which can decide the sign of a change."], "members": [{"member": "4 Nb for Ti", "note": "As the cell repeats, its added Na and Nb atoms form an endless network of sites under 4 Å apart. The field switches it in PBEsol and the LDA. Its own record lists a doubt.", "r²SCAN+rVV10": 116.0, "PBEsol": 231.0, "LDA": 211.0}, {"member": "4 Ta for Ti", "note": "As the cell repeats, its added Na and Ta atoms form an endless network of sites under 4 Å apart. The field switches it in the LDA. Its own record lists a doubt.", "r²SCAN+rVV10": 115.0, "PBEsol": 113.0, "LDA": 192.0}], "agreement": {"margin": 3.5, "all methods": {"on_each_member's_sign": {"agree": 2, "disagree": 0}, "on_each_pair's_order": {"agree": 0, "disagree": 0, "too_close_to_tell": 1}}, "PBEsol against r²SCAN+rVV10": {"on_each_member's_sign": {"agree": 2, "disagree": 0}, "on_each_pair's_order": {"agree": 0, "disagree": 0, "too_close_to_tell": 1}, "mean_difference": 56.5, "mean_absolute_difference_as_percent_of_the_mean_size": 50.6, "mean_absolute_difference_in_changes_between_members_as_percent_of_their_mean_size": null}, "LDA against r²SCAN+rVV10": {"on_each_member's_sign": {"agree": 2, "disagree": 0}, "on_each_pair's_order": {"agree": 0, "disagree": 0, "too_close_to_tell": 1}, "mean_difference": 86.0, "mean_absolute_difference_as_percent_of_the_mean_size": 74.5, "mean_absolute_difference_in_changes_between_members_as_percent_of_their_mean_size": null}}}, {"quantity": "the gap, in eV", "methods_and_checks": ["DFT in VASP at 0 K, in small ordered cells, from structures that the learned potential PET-MAD proposed. Each functional has its own relaxations, but for the hybrids and any G₀W₀, which are on the r²SCAN+rVV10 structures. Of the checks against measurements that bear on such cells, HSE06 passed 1 and missed none, as the members' records say. A doped cell is one arrangement in one shape of cell, either of which can decide the sign of a change."], "members": [{"member": "4 Nb for Ti", "note": "As the cell repeats, its added Na and Nb atoms form an endless network of sites under 4 Å apart. Its own record lists a doubt.", "r²SCAN+rVV10": 2.19, "PBEsol": 1.77, "LDA": 1.71, "HSE06": 3.18, "dielectric-dependent hybrid": 3.3}, {"member": "4 Ta for Ti", "note": "As the cell repeats, its added Na and Ta atoms form an endless network of sites under 4 Å apart. Its own record lists a doubt.", "r²SCAN+rVV10": 2.45, "PBEsol": 2.01, "LDA": 1.98, "HSE06": 3.49, "dielectric-dependent hybrid": 3.63}], "agreement": {"margin": 0.02, "all methods": {"on_each_member's_sign": {"agree": 2, "disagree": 0}, "on_each_pair's_order": {"agree": 1, "disagree": 0}}, "PBEsol against r²SCAN+rVV10": {"on_each_member's_sign": {"agree": 2, "disagree": 0}, "on_each_pair's_order": {"agree": 1, "disagree": 0}, "mean_difference": -0.43, "mean_absolute_difference_as_percent_of_the_mean_size": 18.5, "mean_absolute_difference_in_changes_between_members_as_percent_of_their_mean_size": 7.7}, "LDA against r²SCAN+rVV10": {"on_each_member's_sign": {"agree": 2, "disagree": 0}, "on_each_pair's_order": {"agree": 1, "disagree": 0}, "mean_difference": -0.475, "mean_absolute_difference_as_percent_of_the_mean_size": 20.5, "mean_absolute_difference_in_changes_between_members_as_percent_of_their_mean_size": 3.8}, "HSE06 against r²SCAN+rVV10": {"on_each_member's_sign": {"agree": 2, "disagree": 0}, "on_each_pair's_order": {"agree": 1, "disagree": 0}, "mean_difference": 1.02, "mean_absolute_difference_as_percent_of_the_mean_size": 43.8, "mean_absolute_difference_in_changes_between_members_as_percent_of_their_mean_size": 19.2}, "dielectric-dependent hybrid against r²SCAN+rVV10": {"on_each_member's_sign": {"agree": 2, "disagree": 0}, "on_each_pair's_order": {"agree": 1, "disagree": 0}, "mean_difference": 1.14, "mean_absolute_difference_as_percent_of_the_mean_size": 49.4, "mean_absolute_difference_in_changes_between_members_as_percent_of_their_mean_size": 26.9}}}]}